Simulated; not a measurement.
{"formula": "CsK2FeH6", "space_group": "I4/mmm", "property": "orbital make-up of the electronic states", "method": {"name": "r²SCAN, with Löwdin's projections of the states", "program": "our DFT code", "known_error": "In our tests on 61 crystals, our DFT code and VASP agreed within 0.05 eV on a centre and 1 point on a share nine times in ten, but another choice of orbitals often changes a share by 10 to 60% of itself, and typically moves a centre by 0.1 eV, or by 0.3 for an early metal's d and 0.7 for a metal's p."}, "notes": ["Our DFT code projects the states on free atoms' orbitals, made orthogonal by Löwdin's method, and our own script averages over energy, so counts and shares are approximate.", "A shell's centre is the mean energy of the middle 80% of its filled states, over all its element's atoms, and its marks are the means around their 10% and 90% points. Its count includes its share of the bonds, so a formally empty shell has one too.", "Energies are from the valence-band top, and states are counted down to −12 eV, or −17 for Cs 5p and K 3p. A shell may have gaps between its marks, so its centre is a mean and needn't be a level. Weight in a distant band can pull a mark far out, and the centre too.", "The shares of the highest filled and the lowest empty state are means over any states that are degenerate with them. Those within 0.3 eV can differ, since a flatter band nearby can outweigh that state.", "The rest of the states lies in shells that aren't named, such as most elements' outer s, or in no orbital, as between the atoms. Most metals' empty p shells aren't projected on, so their neighbours' counts and shares take in part of that weight.", "The empty d shell of Cs isn't projected on, so the other atoms' shares take in part of that weight.", "These states are calculated without spin–orbit coupling, which would split Cs 5p.", "The remaining notes are on the crystal's structure and ground state.", "r²SCAN can choose the wrong magnetic order, or give one to a crystal that really has none.", "r²SCAN puts the magnetic metals Cr, Fe and Co too low in energy beside many of their compounds, so this crystal's energy above the hull may be too high."], "caution": "The crystal's structure or ground state is in some doubt; see the notes after the results.", "structure": {"cell": {"a": 5.739, "c": 9.253}, "sites": [["Cs", "2a", 0, 0, 0], ["K", "4d", 0, 0.5, 0.25], ["Fe", "2b", 0, 0, 0.5], ["H", "4e", 0, 0, 0.3244], ["H", "8j", 0.2218, 0.5, 0]], "relaxed_in": "r²SCAN", "starting_structure": "a calculated one, made by putting other elements into a structure from the Materials Project or the Crystallography Open Database and relaxing it with the learned potential PET-OMat"}, "values": {"filled_shells": {"Cs 5p": {"electrons_per_atom": 6.0, "centre_eV": -9.98, "lower_mark_eV": -10.1, "upper_mark_eV": -9.8}, "K 3p": {"electrons_per_atom": 6.0, "centre_eV": -14.86, "lower_mark_eV": -15.0, "upper_mark_eV": -14.8}, "Fe 3d": {"electrons_per_atom": 6.9, "centre_eV": -1.43, "lower_mark_eV": -3.6, "upper_mark_eV": 0.0}, "H 1s": {"electrons_per_atom": 1.4, "centre_eV": -3.15, "lower_mark_eV": -5.6, "upper_mark_eV": -2.3}}, "shares_within_0.3_eV_of_the_valence_band_top_percent": {"Fe 3d": 95, "the rest": 5}, "shares_within_0.3_eV_of_the_conduction_band_bottom_percent": {"Fe 3d": 89, "the rest": 11}, "shares_of_the_highest_filled_state_percent": {"Fe 3d": 97, "the rest": 3}, "shares_of_the_lowest_empty_state_percent": {"Fe 3d": 81, "the rest": 19}}, "ground_state": {"method": "r²SCAN", "program": "our DFT code", "energy_above_hull_meV_per_atom": 33, "magnetic_order": "antiferromagnetic"}, "notes_on_the_results": {"notes": ["The highest energy at which Cs 5p holds most of the states is −9.84 eV, and the next band begins 3.40 eV above that. The highest energy at which K 3p holds most of the states is −14.74 eV, and the next band begins 4.55 eV above that.", "The remaining notes are on the crystal's structure and ground state.", "Without a U, the gap in r²SCAN of a compound with moments on an open d shell can be several times too narrow."]}, "run_times": {"this_property": ["Our DFT code, r²SCAN single point with density of states (20 atoms, 75 k-points, 600-point k-mesh for the density of states, spin-polarised): 56 s on 16 vCPUs (Intel Xeon)."]}}